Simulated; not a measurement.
{"material": "amorphous Si₅₅Sr₂₄Na₂₁ oxide", "nominal_atomic_percent": {"Na": 8.59, "O": 59.1, "Si": 22.49, "Sr": 9.82}, "how_its_cells_were_made": "The learned potential PET-MAD-S 1.6 cooled 6 melts of about 98 atoms (starting temperature 3600 to 4200 K) at 79 to 92 K/ps, with its pressure corrected to DFT's, to 45% of their starting temperature, and then to 300 K in a few ps. VASP, in r²SCAN+rVV10 without spin, then relaxed each glass's atoms and volume at 0 K. Springs kept the hot anions from pairing. So fast a quench leaves more disorder than a real glass has, and the composition may really crystallise or unmix.", "cell": "Number 2 of 6. One cell's values scatter about the glass's.", "atoms_in_the_cell": {"Na": 8, "O": 57, "Si": 22, "Sr": 9}, "structure": {"method": "A learned potential's quench, last relaxed in r²SCAN+rVV10 by our DFT code.", "cubic_cell_side_angstrom": 11.109, "positions_angstrom": {"Na": [[4.7, 7.04, 10.42], [8.02, 8.81, 7.04], [4.64, 9.58, 7.46], [1.27, 10.05, 4.19], [7.44, 9.23, 0.33], [1.71, 1.49, 2.12], [6.68, 10.41, 3.75], [7.45, 4.09, 3.46]], "O": [[0.43, 6.38, 9.28], [5.37, 8.42, 4.19], [11.07, 1.73, 10.23], [4.05, 3.45, 6.05], [10.52, 2.58, 4.87], [3.84, 10.14, 5.21], [9.23, 6.05, 8.25], [4.24, 9.22, 10.19], [4.52, 3.49, 3.5], [10.68, 0.36, 3.49], [6.63, 1.97, 8.23], [7.16, 0.14, 10.13], [5.07, 1.27, 4.86], [10.56, 3.75, 8.56], [8.38, 1.77, 3.5], [6.74, 10.58, 7.5], [7.93, 8.03, 3.72], [10.94, 4.79, 3.46], [4.73, 0.37, 8.9], [5.55, 4.64, 1.4], [6.57, 4.49, 9.31], [8.23, 3.79, 7.44], [6.22, 6.11, 3.37], [2.07, 3.06, 7.77], [2.3, 1.12, 4.85], [8.8, 4.33, 1.78], [9.89, 7.98, 5.55], [6.51, 3.42, 5.34], [2.7, 5.83, 10.51], [5.33, 2.1, 1.45], [10.65, 2.54, 2.23], [10.28, 9.02, 3.19], [0.93, 10.33, 1.65], [6.59, 6.98, 0.79], [1.45, 8.14, 10.97], [9.33, 7.72, 10.29], [2.62, 7.6, 8.54], [3.78, 0.28, 2.82], [3.73, 0.33, 0.31], [0.17, 4.74, 0.83], [6.78, 6.98, 5.91], [3.05, 5.46, 7.09], [3.71, 7.77, 6.17], [10.25, 4.86, 6.09], [0.73, 9.77, 6.26], [1.08, 7.13, 6.42], [2.22, 10.87, 9.29], [9.43, 10.61, 1.17], [10.45, 8.44, 8.04], [4.15, 6.87, 1.76], [3.0, 3.52, 1.36], [8.59, 2.76, 9.85], [6.08, 10.73, 1.66], [9.87, 1.26, 7.88], [2.66, 8.28, 3.7], [1.57, 4.16, 5.32], [8.53, 10.18, 5.04]], "Si": [[5.62, 6.25, 1.82], [6.61, 7.34, 4.38], [10.56, 10.34, 2.26], [6.38, 0.38, 8.77], [10.05, 2.24, 9.13], [4.51, 3.47, 1.86], [5.08, 2.91, 4.91], [3.82, 8.57, 4.72], [9.96, 1.79, 3.53], [2.55, 7.01, 7.05], [4.82, 0.54, 1.52], [1.83, 7.02, 9.91], [3.69, 10.69, 9.9], [3.68, 0.48, 4.47], [0.03, 8.4, 6.52], [7.41, 3.24, 8.8], [10.36, 4.16, 1.98], [9.17, 8.88, 4.38], [2.6, 3.95, 6.59], [9.64, 4.63, 7.56], [10.14, 7.19, 9.05], [0.0, 4.11, 4.94]], "Sr": [[1.25, 0.8, 7.18], [3.09, 9.08, 1.37], [0.07, 10.2, 10.36], [7.94, 1.4, 0.92], [5.84, 5.12, 6.97], [2.01, 5.85, 1.95], [8.23, 5.59, 10.96], [8.04, 1.24, 6.12], [1.65, 3.65, 10.2]]}}, "density": {"method": "The volume that VASP's r²SCAN+rVV10 gave after the learned potential's quench.", "known_error": "It was 4% from the measured density (root mean square) in 45 oxide glasses and dense films.", "g_per_cm3": 3.03}, "thermal_conductivity": {"method": "Calculated by the harmonic theory of Allen and Feldman, in r²SCAN+rVV10 without spin, by our plane-wave PAW DFT code. That relaxed the cell's atoms again at its volume, to 0.003 eV/Å, and found its force constants by perturbation theory, at 500 eV and Γ. They were interpolated to 4×4×4 wavevectors, with the long-ranged forces of the Born charges. A mode's diffusivity sums its couplings to the others by the heat flux, and we gave that sum's delta function a Gaussian's standard deviation of 1.3 meV, which is four spacings of the lower half of the modes. The modes have Bose–Einstein statistics, and the structure is frozen at every temperature. Anharmonicity, the long free paths of sound waves, any electrons' heat and a film's interfaces are left out.", "known_error": "It usually reads low, and it failed its check on films. For about 55 bulk oxide glasses at room temperature, it gave a median 0.8 of the measured value, and 0.65 to 1.1 for eight in ten. About a quarter of those were measured as diffusivities, which we multiplied by our own heat capacities. For 19 oxide and nitride films the median was 0.8 too, but that range was 0.5 to 1.6, and it predicted the changes between one laboratory's films no better than assuming none. In–Zn and In–Ga–Zn oxides read 0.45 to 0.75, and no oxide of Hf or Zr could be checked. Other temperatures are nearly unchecked, and the cold values can be much lower still, as Si₃N₄'s was at 100 K.", "at_300_k_w_per_m_k": 0.639, "along_x_y_and_z_at_300_k_w_per_m_k": [0.61, 0.669, 0.639], "by_temperature_w_per_m_k": {"100 K": 0.372, "150 K": 0.478, "200 K": 0.549, "250 K": 0.6, "300 K": 0.639, "400 K": 0.694, "500 K": 0.729, "600 K": 0.753}}, "dielectric_response": {"method": "Perturbation theory in r²SCAN+rVV10 by our DFT code, on a shifted 2×2×2 mesh, with the ions' part from the harmonic modes at Γ. One soft mode can dominate that part in a cell.", "known_error": "These weren't themselves checked against measurements. In 356 oxide cells both constants were a median 2% above those of a method in VASP, whose static constant erred by about 25% against measured oxides. That one was 1.6 to 1.8 times too high for five of nine films with much La or Zr, and only 0.4 to 0.6 of the four highest measured constants, those of Nb₂O₅, SrTa₂O₆, LaLuO₃ and a bismuth borate.", "electronic_dielectric_constant": 2.47, "static_dielectric_constant": 7.59, "mean_born_charges_e": {"Na": 1.08, "O": -1.69, "Si": 3.0, "Sr": 2.4}}, "run_times": ["r²SCAN+rVV10 relaxation, perturbation theory with a field and Allen–Feldman sums in our DFT code (96 atoms): 448 s on 16 vCPUs (AMD EPYC)."]}